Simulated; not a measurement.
{"subject": "A step of wet etching: the Ge–Si bond of Ge(SiH₃)₃–SiH₃, attacked in water by ClO⁻, as an oxidant, with 3 further water molecules", "context": "The cluster is a free molecule that stands for one site of SiGe, with no lattice to hold it. The etchant is met in alkaline hypochlorite. Clusters and etchants are crossed systematically, so this needn't be a workable etch, and one step's rate isn't a film's etch rate.", "cluster_smiles": "[SiH3][Ge:1]([SiH3])([SiH3])[SiH3:2]", "etchant_smiles": "[O-:3][Cl:4]", "numbered_atoms": "1 is the centre, 2 leaves it, and 3 or an atom like it attacks, and parts from 4. Protons on N, O, S and halogens are free to move, so the names are of the starting forms.", "total_charge": -1, "method": {"search": "A learned potential (OrbMol-v2), with a correction for the solvent that we fitted to DFT, searched at random for the complexes, intermediates and saddles, with protons passing directly or by way of the other molecules. It kept only paths on which the named etchant breaks the named bond, though a water may bind the centre too, and which leave the cluster's other bonds whole. So an attack by another of the molecules, on another bond or on a capping group may be faster. Most of that search ran on a quicker network that we taught to copy the potential, which then refined the lowest. All structures are closed shells, so no path by way of radicals, or of the solid's own electrons and holes, was searched.", "structures_and_vibrations": "B3LYP-D4 in PySCF, in a C-PCM continuum of water with SMD's radii (but at least 2 Å for metals), then converged the lowest candidates, followed each saddle downhill to both its ends by relaxations in short steps, and gave the vibrations, by differences of its forces. Its basis is def2-SVP on H to F, and def2-TZVP on heavier atoms without the main groups' f functions, with diffuse functions on N, chalcogens and halogens. Every structure, vibration and energy here is from DFT or beyond. ", "energies": "Final energies are single points by PySCF, in the def2-TZVPD basis with density fitting, in SMD's continuum of water at 25 °C, with SMD18's radii for Br and I and at least 2 Å for each metal. Elements past Kr have def2's scalar-relativistic core potentials, and there is no other relativity, no spin–orbit coupling and no counterpoise correction. The second continuum is C-PCM, with 1.2 times the van der Waals radii (1.32 Å for H, and at least 2.4 Å for metals) and no surface tensions. The values in a vacuum are on the same structures. There most ions with two or more negative charges don't bind their last electrons, which only the basis holds in. CCSD(T) is a composite estimate of its basis limit in a vacuum, with ωB97M-V's solvation energy added: Hartree–Fock in quadruple zeta, MP2's correlation extrapolated from triple and quadruple zeta (both by PySCF), and Psi4's DLPNO-CCSD(T) less its local MP2 in triple zeta, with its normal cut-offs, but for a tight one on pairs and looser ones on triples. The bases are jun-cc-pV(n+d)Z for H, B to F and Al to Cl, cc-pwCVnZ for the d block, and aug-cc-pwCVnZ less its highest diffuse shell for the heavier p block, with core potentials from Cu on. The d block's outer cores and the heavier p block's d shells are correlated, and other cores are frozen. On 14 small reactions of ours, the local approximation was 0.014 eV (0.6% of their mean size) from canonical CCSD(T) on average, and at most 0.04 eV (3%), and bound every complex a little too weakly.", "charges_and_bond_orders": "Charges, Wiberg's bond orders (both in intrinsic atomic orbitals) and frontier levels are ωB97M-V's in SMD. Atoms are numbered by their lines in that point's own structure, and angles are in degrees.", "free_energies": "A free energy adds to each method's energy the zero-point and thermal terms of a rigid rotor and harmonic oscillator, with Grimme's free-rotor entropy for soft modes, at 1 mol/L. Each state is the lowest arrangement that was found for it, with no symmetry number or entropy of conformers, so values are for one bond. Changes of conformer and of hydrogen bonds, the moves of protons away from an intermediate's centre or within the reactants' and products' complexes, and a metal's uptake of water are all taken to be fast.", "barriers_and_rates": "The barrier is the largest rise in free energy along the path, from the separate reactants, their complex, or any intermediate that is reached before that rise's top. B3LYP-D4, with estimated thermal terms, judges which minima off the path are so reached. But where such a minimum seemed deep enough to raise the barrier, and its way in lay within about 30 kJ/mol of that top, ωB97M-V at 25 °C settles it for all methods. Every method's barrier is along the path that is lowest by ωB97M-V, which needn't be its own lowest. Rates are Eyring's, with no tunnelling or recrossing. The continuum is that of pure water at 25 °C at every temperature, which is a rough stand-in for a hot or concentrated bath, and its own entropy is counted in the energy. Bringing molecules together costs a gas's entropy here, so a barrier from the separate reactants probably grows too fast with temperature, by roughly 15 kJ/mol in 100 K, and these rates give no reliable activation energy."}, "known_errors": "These calculations missed their check against measurements, in every method. On 31 measured rates of molecules in water, ωB97M-V's barriers are 13 kJ/mol (17%) off on average, which is over a hundredfold in rate. It orders 49 of 53 clearly different pairs of molecules' rates rightly, but its differences are about as far off as the measured ones are large. Against 19 etch rates of Si, Ge and their compounds, each taken as one site's barrier, it's 27 kJ/mol (30%) off, and orders only 16 of 21 clear pairs rightly, so it doesn't predict selectivities. Its 22 activation energies are 30 kJ/mol (51%) too low on average. No molecule tested an oxidation, fluoride's attack on Si, or any bond of Si or Ge but Si–O, and nothing tested HfO₂, ZrO₂, a low-k film or any III–V compound but AlN. For bonds of Ge, ωB97M-V rightly makes SiGe slower than Si in TMAH, but with a barrier 40 kJ/mol (46%) too high. That of Ge in H₂O₂ is 57 (83%) too high, which wrongly makes it slower than Si there, though it really etches far faster. The products' complex is the lowest oxidised form that was found, which may lie further steps beyond the last saddle. The search sought only the transfer of the oxidant's O, and not of its Cl, which may be much faster. In our own tests, three new searches in place of the one, with an earlier and less thorough way of following them up, moved 102 barriers by 4 kJ/mol (6%) on average, 13 of them by over 10, and by at most 26. Converging and vibrating the structures again in a triple-zeta basis on every atom moved 21 smaller cases' barriers by 1.2 kJ/mol (1.4%) on average, and by at most 4. The forces leave out the grid's response. Adding it, on a finer grid, moved 34 structures' free energies by 0.3 kJ/mol on average (0.4% of a typical barrier), and by at most 3.", "separate_reactants": {"about": "The zero of every level is the cluster alone at 1 mol/L, and the etchant together with its waters at 1 mol/L, each in the continuum.", "cluster": {"centre": "Ge2", "centre's_charge": -0.31, "centre's_neighbours": [{"atoms": "Ge2–Si5", "group": "SiH₃, which leaves", "length_ang": 2.39, "bond_order": 0.98, "charge": 0.46}, {"atoms": "Ge2–Si1", "group": "SiH₃", "length_ang": 2.391, "bond_order": 0.98, "charge": 0.46, "angle_from_the_leaving_atom": 109}, {"atoms": "Ge2–Si3", "group": "SiH₃", "length_ang": 2.39, "bond_order": 0.98, "charge": 0.46, "angle_from_the_leaving_atom": 110}, {"atoms": "Ge2–Si4", "group": "SiH₃", "length_ang": 2.39, "bond_order": 0.98, "charge": 0.46, "angle_from_the_leaving_atom": 110}], "highest_filled_eV": -9.599, "lowest_empty_eV": 0.896}, "etchant_with_its_waters": {"molecules": "OCl⁻ + 3 H₂O", "highest_filled_eV": -9.177, "imaginary_modes_counted_as_real_per_cm": ["35i"]}}, "mechanism": "oxidation in several steps", "lowest_path_found": [{"point": "the reactants' complex", "molecules": "GeSi₄H₁₂ + OCl⁻ + 3 H₂O", "free_energy_at_25_C_kJ_per_mol": {"ωB97M-V": 37.9, "PBE0-D3(BJ)": 42.3, "r²SCAN-D4": 38.9, "LC-ωPBE-D3(BJ)": 42.5, "ωB97M-V in C-PCM": 38.2}, "energy_without_thermal_terms_by_ωB97M-V_kJ_per_mol": -30.8, "centre": "Ge2", "centre's_charge": -0.29, "centre's_neighbours": [{"atoms": "Ge2–Si5", "group": "SiH₃, which leaves", "length_ang": 2.385, "bond_order": 0.98, "charge": 0.47}, {"atoms": "Ge2–Si1", "group": "SiH₃", "length_ang": 2.393, "bond_order": 0.98, "charge": 0.43, "angle_from_the_leaving_atom": 109}, {"atoms": "Ge2–Si3", "group": "SiH₃", "length_ang": 2.384, "bond_order": 0.98, "charge": 0.47, "angle_from_the_leaving_atom": 111}, {"atoms": "Ge2–Si4", "group": "SiH₃", "length_ang": 2.392, "bond_order": 0.98, "charge": 0.46, "angle_from_the_leaving_atom": 110}]}, {"point": "saddle 1", "what": "Between the two ends of its descents, Si5–O6 forms.", "unstable_mode_per_cm": "52i", "that_mode_mostly_changes": ["Si5–O6"], "free_energy_at_25_C_kJ_per_mol": {"ωB97M-V": 45.4, "PBE0-D3(BJ)": 50.6, "r²SCAN-D4": 44.3, "LC-ωPBE-D3(BJ)": 54.8, "ωB97M-V in C-PCM": 44.7}, "energy_without_thermal_terms_by_ωB97M-V_kJ_per_mol": -28.8, "centre": "Ge2", "centre's_charge": -0.31, "centre's_neighbours": [{"atoms": "Ge2–Si5", "group": "SiH₃(O), which leaves", "length_ang": 2.411, "bond_order": 0.92, "charge": 0.54}, {"atoms": "Ge2–Si1", "group": "SiH₃", "length_ang": 2.395, "bond_order": 0.98, "charge": 0.43, "angle_from_the_leaving_atom": 106}, {"atoms": "Ge2–Si3", "group": "SiH₃", "length_ang": 2.388, "bond_order": 0.99, "charge": 0.44, "angle_from_the_leaving_atom": 122}, {"atoms": "Ge2–Si4", "group": "SiH₃", "length_ang": 2.39, "bond_order": 0.99, "charge": 0.44, "angle_from_the_leaving_atom": 109}], "other_changing_bonds": [{"atoms": "Si5–O6", "length_ang": 2.168, "bond_order": 0.22}]}, {"point": "intermediate 1", "what": "an intermediate with the bond whole", "molecules": "GeSi₄H₁₂OCl⁻ + 3 H₂O", "free_energy_at_25_C_kJ_per_mol": {"ωB97M-V": 41.2, "PBE0-D3(BJ)": 44.7, "r²SCAN-D4": 40.6, "LC-ωPBE-D3(BJ)": 49.5, "ωB97M-V in C-PCM": 37.9}, "energy_without_thermal_terms_by_ωB97M-V_kJ_per_mol": -30.2, "centre": "Ge2", "centre's_charge": -0.31, "centre's_neighbours": [{"atoms": "Ge2–Si5", "group": "SiH₃(O), which leaves", "length_ang": 2.405, "bond_order": 0.93, "charge": 0.56}, {"atoms": "Ge2–Si1", "group": "SiH₃", "length_ang": 2.393, "bond_order": 0.98, "charge": 0.43, "angle_from_the_leaving_atom": 109}, {"atoms": "Ge2–Si3", "group": "SiH₃", "length_ang": 2.393, "bond_order": 0.99, "charge": 0.43, "angle_from_the_leaving_atom": 107}, {"atoms": "Ge2–Si4", "group": "SiH₃", "length_ang": 2.391, "bond_order": 0.98, "charge": 0.43, "angle_from_the_leaving_atom": 123}]}, {"point": "saddle 2", "what": "Between the two ends of its descents, Ge2–O6 forms, Ge2–Si5 breaks and O6–Cl7 breaks.", "unstable_mode_per_cm": "181i", "that_mode_mostly_changes": ["O6–Cl7", "Ge2–O6", "Si5–O6"], "free_energy_at_25_C_kJ_per_mol": {"ωB97M-V": 51.6, "PBE0-D3(BJ)": 46.9, "r²SCAN-D4": 31.1, "LC-ωPBE-D3(BJ)": 70.2, "ωB97M-V in C-PCM": 50.1}, "energy_without_thermal_terms_by_ωB97M-V_kJ_per_mol": -19.6, "centre": "Ge2", "centre's_charge": -0.31, "centre's_neighbours": [{"atoms": "Ge2–Si5", "group": "SiH₃(O), which leaves", "length_ang": 2.485, "bond_order": 0.76, "charge": 0.65}, {"atoms": "Ge2–Si1", "group": "SiH₃", "length_ang": 2.388, "bond_order": 0.98, "charge": 0.43, "angle_from_the_leaving_atom": 121}, {"atoms": "Ge2–Si3", "group": "SiH₃", "length_ang": 2.396, "bond_order": 0.98, "charge": 0.43, "angle_from_the_leaving_atom": 102}, {"atoms": "Ge2–Si4", "group": "SiH₃", "length_ang": 2.391, "bond_order": 0.99, "charge": 0.42, "angle_from_the_leaving_atom": 113}, {"atoms": "Ge2–O6", "group": "O(Cl)(Si)", "length_ang": 2.717, "bond_order": 0.09, "charge": -0.7, "hydrogen_bonds_accepted": 1, "angle_from_the_leaving_atom": 41}], "other_changing_bonds": [{"atoms": "Si5–O6", "length_ang": 1.843, "bond_order": 0.42}, {"atoms": "O6–Cl7", "length_ang": 1.812, "bond_order": 0.88}]}, {"point": "the products' complex", "molecules": "GeSi₄H₁₂O + Cl⁻ + 3 H₂O", "free_energy_at_25_C_kJ_per_mol": {"ωB97M-V": -359.5, "PBE0-D3(BJ)": -337.2, "r²SCAN-D4": -346.5, "LC-ωPBE-D3(BJ)": -350.2, "ωB97M-V in C-PCM": -358.6}, "energy_without_thermal_terms_by_ωB97M-V_kJ_per_mol": -427.5, "centre": "Ge2", "centre's_charge": 0.28, "centre's_neighbours": [{"atoms": "Ge2–Si5", "group": "SiH₃(O), which leaves", "length_ang": 3.194, "bond_order": 0, "charge": 1.0}, {"atoms": "Ge2–Si1", "group": "SiH₃", "length_ang": 2.402, "bond_order": 0.97, "charge": 0.45}, {"atoms": "Ge2–Si3", "group": "SiH₃", "length_ang": 2.404, "bond_order": 0.96, "charge": 0.43}, {"atoms": "Ge2–Si4", "group": "SiH₃", "length_ang": 2.402, "bond_order": 0.96, "charge": 0.44}, {"atoms": "Ge2–O6", "group": "O(Si)", "length_ang": 1.872, "bond_order": 0.66, "charge": -0.94, "hydrogen_bonds_accepted": 2}], "imaginary_modes_counted_as_real_per_cm": ["53i"]}], "barrier": {"at_25_C_kJ_per_mol": {"ωB97M-V": 51.6, "PBE0-D3(BJ)": 50.6, "r²SCAN-D4": 44.3, "LC-ωPBE-D3(BJ)": 70.2, "ωB97M-V in C-PCM": 50.1}, "range_over_the_methods_kJ_per_mol": 25.9, "that_range_as_percent_of_ωB97M-V's_barrier": 50, "by_ωB97M-V_it_runs": "from the separate reactants to saddle 2", "its_parts_by_ωB97M-V_kJ_per_mol": {"energy_in_a_vacuum": -79.1, "the_continuum": 59.5, "zero_point_energy": 10.3, "thermal_enthalpy": -2.8, "minus_T_times_entropy": 63.7}, "the_same_rise_by_the_structures'_B3LYP-D4_kJ_per_mol": 59.4}, "rates": [{"celsius": 25, "barrier_by_ωB97M-V_kJ_per_mol": 51.6, "log10_of_the_rate_per_second_with_1_mol_per_L_of_etchant": {"ωB97M-V": 3.8, "PBE0-D3(BJ)": 3.9, "r²SCAN-D4": 5.0, "LC-ωPBE-D3(BJ)": 0.5, "ωB97M-V in C-PCM": 4.0}, "log10_of_the_dilute_rate_constant_from_the_separate_reactants_by_ωB97M-V_L_per_mol_s": 3.8}, {"celsius": 80, "barrier_by_ωB97M-V_kJ_per_mol": 62.5, "log10_of_the_rate_per_second_with_1_mol_per_L_of_etchant": {"ωB97M-V": 3.6, "PBE0-D3(BJ)": 3.7, "r²SCAN-D4": 4.6, "LC-ωPBE-D3(BJ)": 0.9, "ωB97M-V in C-PCM": 3.8}}], "another_path": {"mechanism": "oxidation in one step", "points": ["the reactants' complex", {"point": "saddle 3", "what": "Between the two ends of its descents, Ge2–O6 forms, Si5–O6 forms, Ge2–Si5 breaks and O6–Cl7 breaks.", "unstable_mode_per_cm": "54i", "that_mode_mostly_changes": ["Si5–O6", "Ge2–O6"], "free_energy_at_25_C_kJ_per_mol": {"ωB97M-V": 54.1, "PBE0-D3(BJ)": 58.7, "r²SCAN-D4": 55.1, "LC-ωPBE-D3(BJ)": 61.8, "ωB97M-V in C-PCM": 53.4}, "energy_without_thermal_terms_by_ωB97M-V_kJ_per_mol": -10.8, "centre": "Ge2", "centre's_charge": -0.29, "centre's_neighbours": [{"atoms": "Ge2–Si5", "group": "SiH₃, which leaves", "length_ang": 2.389, "bond_order": 0.96, "charge": 0.49}, {"atoms": "Ge2–Si1", "group": "SiH₃", "length_ang": 2.395, "bond_order": 0.98, "charge": 0.44, "angle_from_the_leaving_atom": 107}, {"atoms": "Ge2–Si3", "group": "SiH₃", "length_ang": 2.386, "bond_order": 0.98, "charge": 0.45, "angle_from_the_leaving_atom": 118}, {"atoms": "Ge2–Si4", "group": "SiH₃", "length_ang": 2.392, "bond_order": 0.99, "charge": 0.44, "angle_from_the_leaving_atom": 109}, {"atoms": "Ge2–O6", "group": "O(Cl)", "length_ang": 3.156, "bond_order": 0, "charge": -0.78, "hydrogen_bonds_accepted": 1, "angle_from_the_leaving_atom": 52}], "other_changing_bonds": [{"atoms": "Si5–O6", "length_ang": 2.535, "bond_order": 0.11}], "other_imaginary_modes_counted_as_real_per_cm": ["5i"]}, "the products' complex"], "barrier_at_25_C_kJ_per_mol": {"ωB97M-V": 54.1, "PBE0-D3(BJ)": 58.7, "r²SCAN-D4": 55.1, "LC-ωPBE-D3(BJ)": 61.8, "ωB97M-V in C-PCM": 53.4}}, "net_reaction": {"about": "That bond's reaction with the neutral reagent, between separate molecules in the continuum with no explicit water, each at 1 mol/L but for water, which is pure. The path's own products may differ from these, as by taking up water. Against eight measured equilibria, ωB97M-V's net reactions are 28 kJ/mol (109%) too favourable for the four in which HF replaces a borate's OH, and 6 (47%) off on average for the rest.", "smiles": "OCl + [SiH3][Ge]([SiH3])([SiH3])[SiH3] >> Cl + [SiH3][O][Ge]([SiH3])([SiH3])[SiH3]", "free_energy_at_25_C_kJ_per_mol": {"ωB97M-V": -314.6, "PBE0-D3(BJ)": -294.5, "r²SCAN-D4": -307.7, "LC-ωPBE-D3(BJ)": -310.5, "CCSD(T)": -313.4, "ωB97M-V in C-PCM": -316.9}, "energy_without_thermal_terms_by_ωB97M-V_kJ_per_mol": -317.6}, "starts_in_the_search": 9163, "series": ["Ge–SiH₃, with H or SiH₃ on the centre, in which what changes is the number of SiH₃ groups on the centre", "Ge–SiH₃, with OH or SiH₃ on the centre, in which what changes is the number of SiH₃ groups on the centre", "Ge–SiH₃, with F or SiH₃ on the centre, in which what changes is the number of SiH₃ groups on the centre", "Ge–SiH₃, with SiH₃ or OSiH₃ on the centre, in which what changes is the number of OSiH₃ groups on the centre", "Ge(SiH₃)₃–SiH₃ with each etchant"], "structures_ang": {"the separate cluster": ["Si 1.268 1.819 0.888", "Ge 0.002 -0.004 -0.002", "Si 0.537 -2.006 1.189", "Si -2.330 0.462 0.237", "Si 0.527 -0.278 -2.317", "H 2.724 1.554 0.752", "H 0.945 3.075 0.163", "H 0.954 2.010 2.329", "H 1.985 -2.316 1.057", "H 0.217 -1.847 2.632", "H -0.244 -3.152 0.654", "H -2.687 1.705 -0.496", "H -3.142 -0.658 -0.306", "H -2.676 0.644 1.672", "H -0.240 -1.415 -2.892", "H 1.978 -0.551 -2.487", "H 0.184 0.956 -3.072"], "the reactants' complex": ["Si 3.478 -1.845 0.346", "Ge 1.314 -0.904 -0.053", "Si 1.128 -0.359 -2.367", "Si 1.139 1.069 1.288", "Si -0.356 -2.489 0.573", "O -1.625 0.036 -0.769", "Cl -2.721 -0.575 -1.916", "O -2.581 3.170 1.197", "O -1.384 2.598 -1.262", "O -3.037 0.410 1.410", "H 3.689 -3.070 -0.472", "H 4.557 -0.878 0.002", "H 3.643 -2.219 1.778", "H 0.172 -1.255 -3.062", "H 0.727 1.054 -2.575", "H 2.455 -0.537 -3.025", "H -0.173 1.142 1.976", "H 2.203 1.077 2.328", "H 1.307 2.289 0.455", "H 0.302 -3.679 1.188", "H -1.123 -2.975 -0.598", "H -1.283 -1.940 1.593", "H -2.112 3.102 0.335", "H -2.779 2.229 1.404", "H -1.441 1.598 -1.115", "H -0.440 2.780 -1.375", "H -2.485 0.217 0.585", "H -2.573 -0.046 2.128"], "saddle 1": ["Si -1.508 -3.406 0.052", "Ge -0.669 -1.193 -0.319", "Si 1.684 -1.342 0.058", "Si -1.022 -0.781 -2.647", "Si -2.088 0.263 0.977", "O -0.530 1.712 0.564", "Cl -0.996 3.310 0.971", "O 1.228 2.385 -1.394", "O 1.443 1.330 2.383", "O 3.118 2.820 0.663", "H -1.512 -3.733 1.505", "H -2.906 -3.534 -0.443", "H -0.686 -4.437 -0.640", "H 2.408 -0.085 -0.248", "H 2.231 -2.411 -0.824", "H 1.972 -1.731 1.464", "H -0.476 0.538 -3.062", "H -2.479 -0.789 -2.953", "H -0.376 -1.828 -3.486", "H -3.152 -0.809 1.229", "H -1.770 0.578 2.395", "H -2.945 1.241 0.256", "H 0.557 2.044 -0.745", "H 1.472 1.615 -1.927", "H 0.686 1.431 1.745", "H 1.150 1.771 3.194", "H 2.543 2.709 -0.127", "H 2.627 2.331 1.359"], "intermediate 1": ["Si -1.022 -2.508 -3.020", "Ge -0.310 -0.807 -1.495", "Si -1.074 1.239 -2.474", "Si 2.076 -0.745 -1.629", "Si -1.506 -1.071 0.576", "O 0.138 -0.544 1.678", "Cl 1.433 -1.650 1.749", "O 1.010 1.961 1.182", "O 1.084 2.797 3.785", "O -0.292 0.351 4.261", "H -0.372 -2.357 -4.351", "H -2.495 -2.460 -3.229", "H -0.683 -3.865 -2.508", "H -2.559 1.321 -2.428", "H -0.533 2.420 -1.748", "H -0.659 1.358 -3.899", "H 2.688 -2.074 -1.367", "H 2.676 0.247 -0.700", "H 2.464 -0.347 -3.013", "H -1.971 0.161 1.284", "H -2.828 -1.342 -0.165", "H -1.422 -2.384 1.276", "H 0.721 1.018 1.310", "H 1.844 1.905 0.692", "H 1.104 2.579 2.819", "H 0.522 3.583 3.853", "H -0.185 -0.013 3.351", "H 0.151 1.225 4.209"], "saddle 2": ["Si -0.104 -1.090 -2.795", "Ge -0.607 0.340 -0.950", "Si -2.427 1.724 -1.666", "Si 1.249 1.823 -0.676", "Si -1.446 -0.571 1.204", "O -1.029 -2.074 0.223", "Cl -1.487 -3.674 0.941", "O 1.723 -2.260 0.553", "O 2.547 -0.281 2.289", "O 0.699 1.547 3.294", "H -1.268 -1.958 -3.122", "H 0.242 -0.325 -4.027", "H 1.054 -1.973 -2.486", "H -2.891 2.609 -0.563", "H -2.051 2.595 -2.815", "H -3.584 0.891 -2.094", "H 2.512 1.079 -0.423", "H 1.448 2.629 -1.914", "H 1.036 2.771 0.448", "H -2.916 -0.824 1.265", "H -0.725 -1.080 2.412", "H -1.499 0.897 1.700", "H 0.753 -2.210 0.374", "H 2.139 -2.145 -0.315", "H 2.229 -0.969 1.653", "H 3.194 0.235 1.785", "H 1.329 0.888 2.920", "H -0.121 1.406 2.787"], "the products' complex": ["Si 1.642 0.267 2.255", "Ge 1.640 -0.108 -0.117", "Si 2.659 -2.196 -0.735", "Si 2.414 1.779 -1.386", "Si -0.857 -0.820 -1.977", "O -0.167 -0.267 -0.578", "Cl -3.274 1.294 2.644", "O -1.430 2.194 0.214", "O -1.580 -1.227 1.700", "O -4.727 0.145 0.082", "H 0.598 1.255 2.617", "H 1.425 -1.002 2.991", "H 2.981 0.809 2.602", "H 1.857 -3.316 -0.182", "H 2.748 -2.329 -2.210", "H 4.026 -2.225 -0.153", "H 1.679 3.001 -0.977", "H 3.866 1.962 -1.132", "H 2.192 1.530 -2.833", "H -2.318 -0.908 -1.748", "H -0.578 0.110 -3.100", "H -0.315 -2.160 -2.320", "H -0.995 1.354 -0.033", "H -1.995 1.956 0.981", "H -2.088 -0.454 2.030", "H -1.113 -0.891 0.910", "H -4.007 -0.255 -0.429", "H -4.283 0.503 0.885"], "saddle 3": ["Si 0.354 0.894 3.856", "Ge 0.428 -0.028 1.646", "Si 2.731 -0.337 1.108", "Si -0.639 -2.161 1.825", "Si -0.880 1.401 0.247", "O 1.089 0.941 -1.284", "Cl 1.013 1.913 -2.677", "O -2.061 1.463 -3.787", "O 0.521 -1.480 -2.055", "O -1.888 -1.357 -3.408", "H 0.955 2.255 3.888", "H -1.050 1.003 4.337", "H 1.105 0.042 4.818", "H 3.420 0.963 0.904", "H 3.392 -1.012 2.261", "H 2.939 -1.194 -0.085", "H -0.613 -2.897 0.534", "H -2.061 -1.992 2.230", "H 0.033 -3.003 2.851", "H -2.053 1.672 1.157", "H -1.519 0.774 -0.932", "H -0.335 2.756 -0.003", "H -1.183 1.681 -3.420", "H -2.686 1.827 -3.140", "H -2.009 -0.396 -3.557", "H 1.255 -1.771 -2.613", "H -1.023 -1.418 -2.936", "H 0.764 -0.538 -1.765"]}, "run_times": ["search by a learned potential (OrbMol-v2) plus a model of solvation (28 atoms): 1,012 s on 32 vCPUs (AMD EPYC).", "convergence of saddles, with the descents to their ends, by B3LYP-D4 in C-PCM water, in PySCF, 3 runs (28 atoms): 883 to 1,117 s each on 16 vCPUs (AMD EPYC, Intel Xeon).", "relaxation of the lowest candidates by B3LYP-D4 in C-PCM water, in PySCF, 3 runs (28 atoms): 399 to 599 s each on 16 vCPUs (AMD EPYC, Intel Xeon).", "vibrations by B3LYP-D4 in C-PCM water, in PySCF, 6 runs (28 atoms): 649 to 1,180 s each on 32 vCPUs (AMD EPYC, Intel Xeon).", "search by a learned potential (OrbMol-v2) plus a model of solvation, 3 runs (11 to 18 atoms): 31 to 164 s each on 16 vCPUs (AMD EPYC).", "relaxation of the lowest candidates by B3LYP-D4 in C-PCM water, in PySCF, 2 runs (17 to 18 atoms): 111 to 152 s each on 8 vCPUs (AMD EPYC).", "vibrations by B3LYP-D4 in C-PCM water, in PySCF, 2 runs (17 to 18 atoms): 286 to 336 s each on 16 vCPUs (AMD EPYC).", "relaxation of the lowest candidates by B3LYP-D4 in C-PCM water, in PySCF, 3 runs (2 to 11 atoms): 16 to 142 s each on 4 vCPUs (AMD EPYC, Intel Xeon).", "vibrations by B3LYP-D4 in C-PCM water, in PySCF, 3 runs (2 to 11 atoms): 7 to 135 s each on 4 vCPUs (AMD EPYC).", "search by a learned potential (OrbMol-v2) plus a model of solvation, 2 runs (2 to 3 atoms): 9 to 51 s each on 4 vCPUs (AMD EPYC).", "def2-TZVPD single points in PySCF, in four functionals in SMD water, and in ωB97M-V also in C-PCM and a vacuum, 6 runs (28 atoms): 611 to 1,306 s each on 8 vCPUs (Intel Xeon).", "def2-TZVPD single points in PySCF, in four functionals in SMD water, and in ωB97M-V also in C-PCM and a vacuum, 5 runs (2 to 18 atoms): 9 to 283 s each on 4 vCPUs (AMD EPYC)."]}